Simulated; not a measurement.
{"formula": "Ni5FeO4(BO3)2", "space_group": "Pmc2_1", "property": "orbital make-up of the electronic states", "method": {"name": "r²SCAN+U (U = 2.4 eV on Ni and 2.5 eV on Fe), with Löwdin's projections of the states", "program": "our DFT code", "known_error": "In our tests on eleven compounds of Cr to Ni, VASP's U, which acts on other orbitals than our DFT code's, gave the d states 1 to 9 points more of the valence edge, in one made the lowest empty state another band's, and moved the d states' centre up by up to 0.4 eV and the anion's p down by up to 0.6 in the five where those were compared, while another choice of orbitals often changes a share by 10 to 60% of itself."}, "notes": ["Our DFT code projects the states on free atoms' orbitals, made orthogonal by Löwdin's method, and our own script averages over energy, so counts and shares are approximate.", "A shell's centre is the mean energy of the middle 80% of its filled states, over all its element's atoms, and its marks are the means around their 10% and 90% points. Its count includes its share of the bonds, so a formally empty shell has one too.", "What a shell has below the lowest energy that is counted, as in the 2s bands of N, O and F, is left out, so its count can be short.", "Energies are from the valence-band top, and states are counted down to −12 eV. A shell may have gaps between its marks, so its centre is a mean and needn't be a level. Weight in a distant band can pull a mark far out, and the centre too.", "The U lowers the filled states of the shell that it acts on and raises the empty ones, so these figures depend on its size.", "The shares of the highest filled and the lowest empty state are means over any states that are degenerate with them. Those within 0.3 eV can differ, since a flatter band nearby can outweigh that state.", "The rest of the states lies in shells that aren't named, such as most elements' outer s, or in no orbital, as between the atoms. Most metals' empty p shells aren't projected on, so their neighbours' counts and shares take in part of that weight.", "The remaining notes are on the crystal's structure and ground state.", "In our tests on oxides, the gap in r²SCAN with a U missed measured ones by 0.5 eV on average, and was about as often too wide as too narrow.", "r²SCAN+U can choose the wrong magnetic order, or give one to a crystal that really has none."], "caution": "The crystal's structure or ground state is in some doubt; see the notes after the results.", "structure": {"cell": {"a": 2.973, "b": 9.149, "c": 12.262}, "sites": [["Ni", "2a", 0, 0.245, 0], ["Ni", "2a", 0, 0.2461, 0.281], ["Ni", "2a", 0, 0.2463, 0.562], ["Ni", "2b", 0.5, 0.0091, 0.1673], ["Ni", "2b", 0.5, 0.2469, 0.7816], ["Fe", "2b", 0.5, 0.4894, 0.3965], ["B", "2b", 0.5, 0.0262, 0.4206], ["B", "2b", 0.5, 0.4766, 0.1423], ["O", "2a", 0, 0.1289, 0.7016], ["O", "2a", 0, 0.1385, 0.1384], ["O", "2a", 0, 0.3575, 0.425], ["O", "2a", 0, 0.3622, 0.8578], ["O", "2b", 0.5, 0.1013, 0.3234], ["O", "2b", 0.5, 0.1001, 0.5179], ["O", "2b", 0.5, 0.125, 0.9217], ["O", "2b", 0.5, 0.3732, 0.641], ["O", "2b", 0.5, 0.3996, 0.0447], ["O", "2b", 0.5, 0.4, 0.2391]], "relaxed_in": "r²SCAN+U (U = 2.4 eV on Ni and 2.5 eV on Fe)", "starting_structure": "a guess, made by putting other elements into another crystal's structure, and relaxing or resizing it with learned potentials"}, "values": {"filled_shells": {"Ni 3d": {"electrons_per_atom": 8.2, "centre_eV": -3.05, "lower_mark_eV": -5.8, "upper_mark_eV": -1.3}, "Fe 3d": {"electrons_per_atom": 5.7, "centre_eV": -6.13, "lower_mark_eV": -7.7, "upper_mark_eV": -2.2}, "B 2p": {"electrons_per_atom": 1.0, "centre_eV": -5.7, "lower_mark_eV": -7.3, "upper_mark_eV": -2.7}, "O 2p": {"electrons_per_atom": 5.1, "centre_eV": -3.89, "lower_mark_eV": -7.1, "upper_mark_eV": -1.1}}, "shares_within_0.3_eV_of_the_valence_band_top_percent": {"O 2p": 66, "Ni 3d": 26, "Fe 3d": 5, "the rest": 2}, "shares_within_0.3_eV_of_the_conduction_band_bottom_percent": {"O 2p": 61, "Ni 3d": 34, "Fe 3d": 1, "the rest": 4}, "shares_of_the_highest_filled_state_percent": {"O 2p": 69, "Ni 3d": 27, "the rest": 3}, "shares_of_the_lowest_empty_state_percent": {"O 2p": 59, "Ni 3d": 35, "the rest": 5}}, "ground_state": {"method": "r²SCAN+U", "program": "our DFT code", "energy_above_hull_meV_per_atom": 0, "magnetic_order": "antiferromagnetic"}, "notes_on_the_results": {"notes": ["The remaining notes are on the crystal's structure and ground state.", "The electrons with a U may settle in several states, and this is the lowest that a search found in this cell."]}, "run_times": {"this_property": ["Our DFT code, r²SCAN+U single point with density of states (72 atoms, 90 k-points, 285-point k-mesh for the density of states, spin-polarised): 27 min on 16 vCPUs (AMD EPYC)."]}}